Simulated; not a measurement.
{"formula": "HfRhIn", "space_group": "P-62m", "property": "orbital make-up of the electronic states", "method": {"name": "r²SCAN, with Löwdin's projections of the states", "program": "our DFT code", "known_error": "In our tests on 61 crystals, our DFT code and VASP agreed within 0.05 eV on a centre and 1 point on a share nine times in ten, but another choice of orbitals often changes a share by 10 to 60% of itself, and typically moves a centre by 0.1 eV, or by 0.3 for an early metal's d and 0.7 for a metal's p."}, "notes": ["Our DFT code projects the states on free atoms' orbitals, made orthogonal by Löwdin's method, and our own script averages over energy, so counts and shares are approximate.", "A shell's centre is the mean energy of the middle 80% of its filled states, over all its element's atoms, and its marks are the means around their 10% and 90% points. Its count includes its share of the bonds, so a formally empty shell has one too.", "Energies are from the Fermi level, and states are counted down to −12 eV, or −17 for Hf 5d, In 5s and In 5p. A shell may have gaps between its marks, so its centre is a mean and needn't be a level. Weight in a distant band can pull a mark far out, and the centre too.", "Densities of states are of both spins, and are converged to about 5%, except beside narrow peaks and in dips. Those at the Fermi level are averaged over about 0.1 eV, so beside a steep edge they take in its tail.", "The rest of the states lies in shells that aren't named, such as most elements' outer s, or in no orbital, as between the atoms. Most metals' empty p shells aren't projected on, so their neighbours' counts and shares take in part of that weight.", "These states are calculated without spin–orbit coupling, which would split Hf 5d and In 5p."], "caution": "The crystal's structure or ground state is in some doubt; see the notes after the results.", "values": {"filled_shells": {"Hf 5d": {"electrons_per_atom": 2.9, "centre_eV": -2.39, "lower_mark_eV": -5.4, "upper_mark_eV": -0.4}, "Rh 4d": {"electrons_per_atom": 8.3, "centre_eV": -2.72, "lower_mark_eV": -4.1, "upper_mark_eV": -1.4}, "In 5s": {"electrons_per_atom": 1.0, "centre_eV": -6.43, "lower_mark_eV": -8.4, "upper_mark_eV": -2.5}, "In 5p": {"electrons_per_atom": 2.3, "centre_eV": -2.99, "lower_mark_eV": -6.3, "upper_mark_eV": -0.5}}, "states_at_the_fermi_level_per_eV_per_atom": 0.46, "mean_states_per_eV_per_atom_in_ranges_from_the_fermi_level": {"−1.5 to 0 eV": 0.61, "−0.3 to 0 eV": 0.7, "0 to 0.3 eV": 0.38, "0 to 1.5 eV": 0.45}, "shares_at_the_fermi_level_percent": {"Hf 5d": 38, "Rh 4d": 29, "In 5p": 24, "In 5s": 1, "the rest": 7}, "states_at_the_fermi_level_per_eV_per_atom_of_its_element": {"Hf 5d": 0.53, "Rh 4d": 0.41, "In 5s": 0.017, "In 5p": 0.33}}, "structure": {"cell": {"a": 7.636, "c": 3.28}, "sites": [["Hf", "3f", 0.3903, 0, 0], ["Rh", "1a", 0, 0, 0], ["Rh", "2d", "1/3", "2/3", 0.5], ["In", "3g", 0.7218, 0, 0.5]], "relaxed_in": "r²SCAN", "starting_structure": "a calculated one from the Alexandria database"}, "ground_state": {"method": "r²SCAN", "program": "our DFT code", "energy_above_hull_meV_per_atom": 46, "magnetic_order": "ferromagnetic", "kind_of_order_is_decided_in_this_method": false}, "notes_on_the_results": {"notes": ["Within 1.5 eV of the Fermi level the density of states, per eV and atom and averaged over about 0.1 eV, is highest (0.83) at −0.25 eV. It stays above half of that from −1.13 to +0.13 eV. Within 1.5 eV of the Fermi level it is lowest (0.27) at +1.45 eV.", "The remaining notes are on the crystal's structure and ground state.", "The magnetic order is undecided, since the lowest states are too close to rank with confidence. DFT often gives a metal weak moments that the real one lacks, so this one's may not be real."]}, "run_times": {"this_property": ["Our DFT code, r²SCAN single point with density of states (9 atoms, 396 k-points, 2,000-point k-mesh for the density of states, spin-polarised): 91 s on 16 vCPUs (Intel Xeon)."]}}